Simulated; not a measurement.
{"formula": "BaLaAlTe4", "space_group": "P2_1/m", "property": "surface energy and band edges", "of": {"face": "(0 0 1)", "termination": "Ba, with Te at 0.58 Å beneath it as cut"}, "method": {"name": "r²SCAN+rVV10 on a slab, with HSE06 for the band edges that are marked so", "program": "dft", "known_error": "In our tests on ten faces, ionisation energies were on average 0.4 eV off in HSE06 and 0.8 in r²SCAN, and up to 1.1 and 1.7 too low (MgO), and seven faces' affinities 0.3 and 0.4 eV off on average, and up to 0.9 and 1.2; the surface energy is untested."}, "notes": ["The cut breaks 10.7 Ba–Te (3.46 to 3.57 Å) bonds per nm², for the two new faces together.", "The slab is bare and stoichiometric. A learned potential (PET-OMat) chose its cut and starting positions, from which r²SCAN+rVV10 relaxed it, with its middle held. A reconstruction may have been missed.", "The remaining notes are on the crystal's structure and ground state.", "Without spin–orbit coupling, a narrow gap in r²SCAN+rVV10 of a compound of Sb, Te, Hg or Tl can be too wide as well as too narrow.", "With spin–orbit coupling a gap in r²SCAN+rVV10 is usually too narrow, so it needn't be nearer the real one than the gap without."], "caution": "Some of these results are doubtful; see the notes after them.", "values": {"surface_energy_J_per_m2": null, "ionisation_energy_eV": 3.15, "electron_affinity_eV": 2.17, "ionisation_energy_hse06_eV": 3.32, "electron_affinity_hse06_eV": 2.07, "gap_at_face_eV": 0.98, "tensile_surface_stress_averaged_over_directions_N_per_m": 0.2, "outer_atoms_move_out_from_slab_middle_A": {"Ba": -0.35}}, "structure": {"cell": {"a": 7.41, "b": 7.55, "c": 9.307, "beta": 107.71}, "sites": [["Ba", "2e", 0.2405, 0.25, 0.0587], ["La", "2e", 0.2339, 0.25, 0.558], ["Al", "2e", 0.7724, 0.25, 0.684], ["Te", "2e", 0.5703, 0.25, 0.4046], ["Te", "2e", 0.5831, 0.25, 0.8756], ["Te", "4f", 0.0126, 0.5108, 0.7342]], "relaxed_in": "r²SCAN+rVV10", "starting_structure": "a calculated one from the Alexandria database", "slab": {"atoms": 42, "thickness_A": 26.6, "surface_cell": {"a": 7.41, "b": 7.55, "gamma": 90.0}}}, "ground_state": {"method": "r²SCAN+rVV10", "program": "dft", "energy_above_hull_meV_per_atom": 40, "magnetic_order": "none"}, "notes_on_the_results": {"notes": ["Relaxed in a learned potential, the crystal would itself distort in this face's cell. That may have lowered the surface energy by up to 0.05 J/m², so it isn't given as a value. The slab's free planes may have distorted too, so its other values are less sure.", "The values leave out spin–orbit coupling, which takes the crystal's gap from 0.98 to 0.85 eV, and can move both band edges."]}, "run_times": {"this_property": ["The learned potential PET-OMat, first guess at the structure, which DFT may not use (14 atoms): 9 s on 4 vCPUs (AMD EPYC).", "The learned potential PET-OMat, screening and relaxations of candidate slabs, 3 runs (at most 128 atoms): from 50 s (1 face) to 5.0 min (13 faces) on 16 vCPUs (AMD EPYC), summing to 7.0 min.", "r²SCAN+rVV10 relaxation in a fixed cell, 6 runs (cell with vacuum): from 21 s (28 atoms, 6 k-points, 5 steps) to 52 s (42 atoms, 6 k-points, 6 steps) on 16 vCPUs, summing to 3.5 min.", "r²SCAN+rVV10 single point, 8 runs (cell with vacuum): from 9 s (28 atoms, 9 k-points) to 32 s (42 atoms, 6 k-points) on 16 vCPUs, summing to 2.2 min.", "r²SCAN+rVV10 single point, 4 runs: from 15 s (14 atoms, 3×3×3 k-mesh) to 41 s (28 atoms, 4 k-points, cell with vacuum) on 4 vCPUs (Intel Xeon), summing to 1.7 min.", "r²SCAN+rVV10 single point with band energies, 3 runs (42 atoms, cell with vacuum): from 57 s (9 k-points, bands at 17 k-points) to 98 s (6 k-points, bands at 17 k-points) on 16 vCPUs (Intel Xeon), summing to 3.9 min.", "r²SCAN+rVV10 single point with band energies, 2 runs (14 atoms, bands at 1 k-point): 18 s (20 k-points) and 21 s (30 k-points) on 4 vCPUs (Intel Xeon).", "HSE06 single point with band energies (14 atoms, 30 k-points, bands at 2 k-points): 28 s on 32 vCPUs (Intel Xeon).", "HSE06 single point, 3 runs (28 atoms, 4 k-points, cell with vacuum): 38 to 47 s each on 16 vCPUs (AMD EPYC), summing to 2.1 min.", "Together these used 5.4 vCPU-hours.", "These runs were for 3 cuts of its faces together."]}}